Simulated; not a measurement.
{"formula": "ErFe2Ge2", "space_group": "I4/mmm", "property": "optical response and colour of a metal", "method": {"name": "r²SCAN", "program": "our DFT code", "known_error": "In our tests on 21 metals, its reflectance near 633 nm missed the measured one by 4 percentage points in the median, but by 19 to 28 in copper, TiN and AuAl₂, and in an earlier test by 38 in VN."}, "notes": ["The spectrum is that of independent particles, without local fields or spin–orbit coupling. The free electrons' damping isn't calculated, but taken as 0.1 eV. The transitions between bands are smeared by 0.1 eV, and their lifetimes, which would smooth peaks and dips, are left out.", "A reflectance is a flat surface's at normal incidence, and the colour is that of its mirror reflection in daylight. They and ε are means over polarisations. The film is free-standing and has that mean ε, and the sunlight is AM1.5G. The sphere is far smaller than the wavelength, and a value for a range is a mean over photon energy.", "These are the figures of the magnetic order that is given, and can change much with that order. The plasma energy and colour can be far off if the moments are false. The 4f electrons of Er are held in the core, so every transition from or to them is missing.", "The lowest plasmon is taken as the first energy at which ε₁ rises through zero with an ε₂ under 2, or under 5 if that zero is sharp. The strongest peak of energy loss can lie far higher. Over 8 eV ε₁ often grazes zero, so the plasmon can be many eV wide, and another zero could have counted. Its energy hasn't been tested against measurement.", "The remaining notes are on the crystal's structure and ground state.", "Er is calculated as trivalent, with its 4f electrons held in the core, so their moment and levels are left out. Its PAW file is pslibrary's, regenerated with an added f projector that was set by agreement with VASP.", "r²SCAN can give a metal moments that are too large, or that the real one lacks, and can choose the wrong order."], "structure": {"cell": {"a": 3.887, "c": 10.851}, "sites": [["Er", "2a", 0, 0, 0], ["Fe", "4d", 0, 0.5, 0.25], ["Ge", "4e", 0, 0, 0.3867]], "relaxed_in": "r²SCAN", "starting_structure": "a calculated one from the Materials Project"}, "values": {"unscreened_plasma_energy_of_free_electrons_eV": 3.95, "least_unscreened_plasma_energy_over_polarisations_eV": 3.73, "polarisation_of_plasmon_and_onset": "along c", "lowest_plasmon_eV": 16.7, "interband_onset_eV": null, "reflectance_percent": {"450 nm": 41, "550 nm": 47, "633 nm": 52, "650 nm": 53}, "permittivity_at_633_nm": {"ε1": -0.85, "ε2": 16}, "interband_ε2": {"0.5 eV": 28, "0.75 eV": 27, "1 eV": 28, "1.25 eV": 25, "1.5 eV": 24, "2 eV": 15, "3 eV": 10, "5 eV": 9.6}, "plasmonic_quality_−ε1/ε2_at_633_nm": 0.05, "colour_CIELAB": {"L*": 74, "a*": 3, "b*": 6, "C*": 7}, "sunlight_absorbed_by_an_opaque_piece_percent": 48, "daylight_through_a_10_nm_film_percent": 32, "width_of_hyperbolic_range_eV": 0.0, "absorption_of_a_small_sphere_in_water_um2_per_um3": {"400 to 700 nm": 18, "700 to 1350 nm": 5.6}, "mean_interband_ε2_from_800_to_2500_nm": 26}, "ground_state": {"method": "r²SCAN", "program": "our DFT code", "energy_above_hull_meV_per_atom": 0, "magnetic_order_without_4f_moments": "ferromagnetic"}, "notes_on_the_results": {"notes": ["The free electrons' plasma energy is 3.95 eV (3.7 across c and 4.4 along c). The plasmon is given for light polarised along c, where the crystal conducts best. That polarisation's ε₁ first rises through zero at 2.30 eV, but with an ε₂ of 10 that is too damped to count as a plasmon. The lowest zero that is sharp, or has little loss, is the plasmon at 16.70 eV.", "Up to 8 eV, the mean ε₂ of the transitions between bands has a local peak of 30 at 0.4 eV. For light polarised along c, the ε₂ of the transitions between bands is already over 1 at 0.3 eV, the lowest energy that is looked at, so no onset is given. A clear window, in which it stays under 1 just above the plasmon, is looked for only where the plasmon lies under 5 eV.", "At 633 nm, by axis, ε is 0.55 + 17i across c and −3.6 + 15i along c. Depending on the polarisation, it reflects 50% across c and 54% along c, a contrast of 4 points.", "The absorption of a small sphere of it in water has no strong, clear peak between 0.5 and 5 eV, but rises to 45 μm² per μm³ by 5 eV. The sphere's plasmon needs ε₁ near −3.5 and a small ε₂.", "From 0.67 eV to 2.29 eV, ε₁ is negative for one polarisation and positive for another, and that is the widest of several such stretches. But to count as hyperbolic it has to be larger in size than ε₂ in both, and no such range is 0.05 eV wide. Within that stretch it comes nearest at 0.92 eV, where ε is 7.7 + 29i across c and −8.9 + 35i along c."]}, "run_times": {"this_property": ["Our DFT code, r²SCAN single point with independent-particle optics (5 atoms, 1,568 k-points, 41 empty bands, spin-polarised): 10 min on 4 vCPUs (AMD EPYC)."]}}